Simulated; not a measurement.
{"formula": "C18H10N2SSe", "space_group": "Pmn2_1", "property": "spin–orbit splittings at the band edges", "method": {"name": "r²SCAN with spin–orbit coupling", "program": "dft", "known_error": "In our tests on 11 semiconductors with no atom heavier than tellurium, r²SCAN's split-off energies were typically 5% under the measured ones (in Carrier and Wei, arXiv:cond-mat/0403409), while its gaps are usually too narrow, and its spin splittings have had only one test against measurement (Sakano et al., arXiv:1205.3005)."}, "notes": ["The bands, and so the gap, were made self-consistent with spin–orbit coupling, with no atom moved.", "Coordinates of k are in the reciprocal axes of the conventional cell.", "The remaining notes are on the crystal's structure and ground state.", "In a crystal of molecules, the gap in r²SCAN+rVV10 was typically 35 to 45% narrower than by G₀W₀ in our tests."], "values": {"r²SCAN_gap_without_the_coupling_eV": 2.24, "r²SCAN_gap_with_the_coupling_eV": 2.24, "valence_top_at": "Γ", "conduction_bottom_at": "near k = (0, 0.38, 0)", "valence_spin_splitting_meV": 0, "valence_spin_splitting_coefficient_α_eV_Å": "under 0.05", "conduction_spin_splitting_meV": 0}, "structure": {"cell": {"a": 23.754, "b": 7.103, "c": 3.97}, "sites": [["C", "4b", 0.0576, 0.0174, 0], ["C", "4b", 0.0605, 0.8343, 0.113], ["C", "4b", 0.1042, 0.1378, 0.0527], ["C", "4b", 0.1097, 0.773, 0.2826], ["C", "4b", 0.1172, 0.59, 0.4157], ["C", "4b", 0.155, 0.9052, 0.3097], ["C", "4b", 0.1675, 0.5384, 0.5607], ["C", "4b", 0.2058, 0.8476, 0.4613], ["C", "4b", 0.2122, 0.6681, 0.5823], ["H", "4b", 0.0825, 0.491, 0.4037], ["H", "4b", 0.1014, 0.2827, 0.9654], ["H", "4b", 0.1731, 0.3966, 0.6564], ["H", "4b", 0.2398, 0.9486, 0.4786], ["H", "4b", 0.2518, 0.6271, 0.6958], ["N", "4b", 0.1515, 0.0852, 0.1947], ["Se", "2a", 0, 0.6633, 1.0326], ["S", "2a", 0, 0.1101, 0.7782]], "relaxed_in": "r²SCAN+rVV10", "starting_structure": "a measured one from the Crystallography Open Database"}, "ground_state": {"method": "r²SCAN+rVV10", "program": "dft", "energy_above_hull_meV_per_atom": 242, "magnetic_order": "none"}, "notes_on_the_results": {"notes": ["Without the coupling, neither edge is a threefold level that lies clear of the other bands, so no split-off energy is given.", "Spins at the valence edge: the band's two branches lie within 1 meV of each other. Near Γ they have no splitting that is linear in k, or one with a coefficient under 0.05 eV Å. The fit gives about 0.011, which is too small to be resolved here.", "Spins at the conduction edge: the band's two branches lie within 1 meV of each other. The edge lies 0.111 Å⁻¹ from the zone-boundary point k = (0, 0.5, 0), where time reversal makes them meet, and 6.7 meV lower than the band there. That is more than the splitting, so the edge has been moved by something else, and no linear coefficient describes it.", "The remaining notes are on the crystal's structure and ground state.", "Its volume ends 6% smaller than in the measured structure from which it began. The calculation leaves out thermal and zero-point expansion."]}, "run_times": {"this_property": ["r²SCAN single point, 2 runs (64 atoms): 19 s (18 k-points) and 32 s (56 k-points) on 16 vCPUs (Intel Xeon).", "r²SCAN single point with band energies, 2 runs (64 atoms, 18 k-points): 23 s (bands at 60 k-points) and 44 s (bands at 26 k-points) on 16 vCPUs.", "r²SCAN+SOC single point with band energies (64 atoms, 18 k-points, with a search for the band edges over many further k-points): 5.4 min on 16 vCPUs (Intel Xeon).", "Together these used 2.0 vCPU-hours."]}}